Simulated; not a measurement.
{"property": "XPS core-level shifts at a defect", "host": "β-Si₃N₄", "formula": "Si3N4", "space_group": "P6_3/m", "defect": "an interstitial Ir", "symbol": "Ir_i(-1)", "charge": -1, "series": ["Core-level shifts of Ir in β-Si₃N₄", "Core-level shifts of the host's atoms around an interstitial guest in β-Si₃N₄"], "method": "Every value is calculated by DFT, and not measured, in the plane-wave PAW program VASP 6.6.1. The cell has 168 sites, on a lattice from r²SCAN in our DFT code, with one mean-value k-point, a cutoff of 410 eV and the PAW files Ir, N and Si_GW. The start is the lowest state of this charge in an earlier search of many sites, shapes and spins, in r²SCAN and HSE06. Its relaxation is in the meta-GGA r²SCAN, as a closed shell. That state's bonds, charges and core levels are used to choose at most three atoms, within 5.5 Å of the defect. On that structure, r²SCAN, the screened hybrid HSE06 and the GGA PBEsol give each one's binding energy as the difference of two total energies (ΔSCF), without and with a whole core hole. Its electron leaves the cell, the valence electrons relax, and the atoms and the other core electrons are held. The hole has no spin, and there is no spin–orbit coupling. Such an energy holds a constant of the PAW file, so only its shift is given, from a reference in the same supercell. Our own code aligns each cell with the perfect one by its far atoms' core levels, and takes out the potential of a charged defect's images, as Kumagai and Oba's point charges (Phys. Rev. B 89, 195205) in the crystal's calculated static permittivity. Bader charges are from critic2, with the smooth valence density summed in the whole density's basins, so they can differ from all-electron ones. The warm-ups start from neutral atoms' density, which in a charged cell draws a harmless warning from VASP's mixer (BRMIX).", "definitions": "A positive shift is to a higher binding energy. It's that between two peaks of one sample, with one Fermi level, in the limit of few defects. A defect that moves the Fermi level also moves all the peaks together, which isn't counted. A charged defect's own potential is counted, with no screening by free carriers or by a nearby defect of the other sign. The initial-state part is from the Kohn–Sham core level in the ground state, and the screening part is the rest, which is negative where the electrons screen the hole better than at the reference. The final state is the one that an SCF with a closed shell reached, and there are no satellites, widths or intensities. Few atoms lie beside a dilute defect, so a shift doesn't show that its peak could be seen. A small v is a vacancy.", "lab_check": "This method missed its lab check, whose mark was a mean miss of 25%. On 36 shifts of a host's atom with one or two known bonds changed, r²SCAN's mean miss was 0.63 eV, or 56% of the measured shifts' mean size (59% in HSE06 and 52% in PBEsol). Of the 34 that were measured at 0.3 eV or more, it gave 33 the right sign and 1 almost no shift, but it gave the smaller shift of Si–H in silicon the wrong sign. All are lines of O, C, Si, Ge or As, so no metal's line was checked, and none was measured at a lone defect in a bulk crystal. They are of the same bond at a surface, at an interface or in a film, where its strain, screening and charge differ. Our shift was too large in 13 of the 14 where our defect was charged (mostly O–H), and too small in 15 of the 22 where it was neutral. On 6 shifts between two forms of a guest, mostly in heavily doped or implanted samples, r²SCAN's mean miss was 2.55 eV (89%), with every sign right. Most of that miss is from two shifts in SiO₂ between forms of opposite charge, which it made about 2.5 times too large.", "known_error": "In our tests in r²SCAN, a cell about twice as large moved 35 shifts at 16 charged defects by a mean 0.02 eV (1.5% of their mean size) and at most 0.08, and 12 shifts at 6 neutral ones by a mean 0.04 eV (6%) and at most 0.15, at a deep defect in silicon. A cutoff of 600 eV with harder PAW files for the light elements moved 20 shifts by a mean 0.01 eV (0.7%). Like atoms' core levels in the perfect cells differ by up to 0.04 eV, and mostly by under 0.01, so a shift of under 0.1 eV means little. Searching 47 defects again, with three times the random moves, found a state that was over 0.1 eV lower at 5 of their 154 stable charges (3%), all in oxides.", "notes": ["Ir's PAW file holds its 5s and 5p shells frozen. It wasn't tested, but in our tests on gas molecules such files made W's and Pt's 4f shifts 31 and 4% larger than all-electron ΔSCF's in PySCF.", "In our tests on a few gas molecules, the frozen core of this PAW file for Si made Si 2p shifts about 10% larger than all-electron ΔSCF's in PySCF with bonds to F or Cl, and about 20% with bonds to O."], "lines": [{"line": "Ir 4f", "atom": "Ir1", "which": "the defect's own Ir", "neighbours_in_r²SCAN": "4 N at 2.15 to 2.78 Å and 4 Si at 2.29 to 2.72 Å", "Bader_charge_in_r²SCAN_e": -0.82, "against": "the line of Ir_i(-3) in the same crystal", "shift_eV": {"r²SCAN": 1.06, "HSE06": 1.05, "PBEsol": 1.08}, "agreement_between_methods": "The three methods agree on the sign. They span 0.03 eV, or 3% of their mean size.", "parts_in_r²SCAN_eV": {"initial_state": 1.08, "screening": -0.02}, "alignment_and_images_included_in_r²SCAN_eV": 0.82, "reference_sites_in_r²SCAN": [{"neighbours": "4 Si at 2.33 to 2.44 Å and 7 N at 2.63 to 2.96 Å", "Bader_charge_e": -1.68}]}, {"line": "N 1s", "atom": "N2", "which": "the N whose bonds the defect changes most, or one of several such, which is on or near a site of its own, 2.2 Å from the nearest part of the defect", "neighbours_in_r²SCAN": "3 Si at 1.73 to 1.82 Å and 1 Ir at 2.15 Å", "Bader_charge_in_r²SCAN_e": -2.16, "against": "the line of N on the same kind of site in the perfect crystal", "shift_eV": {"r²SCAN": -0.29, "HSE06": -0.24, "PBEsol": -0.23}, "shift_from_the_mean_line_of_all_its_sites_eV": {"r²SCAN": -0.19, "HSE06": -0.14, "PBEsol": -0.13}, "agreement_between_methods": "The three methods agree on the sign. They span 0.06 eV, or 24% of their mean size.", "parts_in_r²SCAN_eV": {"initial_state": 0.2, "screening": -0.49}, "alignment_and_images_included_in_r²SCAN_eV": -0.28, "reference_sites_in_r²SCAN": [{"is_this_atom's": true, "share": 0.75, "neighbours": "3 Si at 1.73 to 1.74 Å", "Bader_charge_e": -2.31, "shift_from_the_mean_eV": 0.1}, {"share": 0.25, "neighbours": "3 Si at 1.73 Å", "Bader_charge_e": -2.31, "shift_from_the_mean_eV": -0.3}]}, {"line": "Si 2p", "atom": "Si4", "which": "the Si whose bonds the defect changes most, or one of several such, which is on or near a site of its own, 2.3 Å from the nearest part of the defect", "neighbours_in_r²SCAN": "4 N at 1.76 to 1.86 Å and 1 Ir at 2.29 Å", "Bader_charge_in_r²SCAN_e": 3.01, "against": "the line of Si in the perfect crystal", "shift_eV": {"r²SCAN": -0.91, "HSE06": -0.9, "PBEsol": -0.86}, "agreement_between_methods": "The three methods agree on the sign. They span 0.05 eV, or 6% of their mean size.", "parts_in_r²SCAN_eV": {"initial_state": -0.59, "screening": -0.32}, "alignment_and_images_included_in_r²SCAN_eV": -0.28, "reference_sites_in_r²SCAN": [{"neighbours": "4 N at 1.73 to 1.74 Å", "Bader_charge_e": 3.08}]}], "structure_in_r²SCAN": {"shape": "One Ir lies between the sites, with 4 N at 2.15 to 2.78 Å and 4 Si at 2.29 to 2.72 Å.", "largest_force_eV_per_Å": 0.02, "triplet_above_the_closed_shell_at_this_structure_and_k_point_eV": 2.93, "nearest_and_most_shifted_atoms": {"columns": "atom, x, y and z (Å from the defect's middle), Bader charge (e), and initial-state shift (eV; Ir 4f, N 1s and Si 2p) from its own site in the perfect crystal, or for one of the defect's own atoms from its reference", "rows": ["Ir1 0.000 0.000 0.000 -0.82 +1.08", "N2 -2.129 -0.312 -0.001 -2.16 +0.20", "N3 1.721 1.475 0.001 -2.20 +0.41", "Si4 0.052 2.291 -0.001 +3.01 -0.59", "Si5 -1.850 0.760 1.441 +2.99 -0.51", "Si6 -1.851 0.759 -1.442 +2.99 -0.51", "Si7 -1.834 -2.015 -0.002 +3.06 -0.47", "N8 -0.767 2.152 -1.588 -2.27 -1.08", "N9 -0.766 2.153 1.587 -2.27 -1.07", "N10 1.431 -2.564 0.000 -2.31 -0.14", "N11 -1.009 -2.475 1.468 -2.31 -0.41", "N12 -1.011 -2.476 -1.472 -2.31 -0.41", "Si13 2.599 1.109 -1.467 +3.07 -0.23", "Si14 2.600 1.109 1.468 +3.07 -0.22", "Si15 2.856 -1.555 0.001 +3.08 -0.20", "N16 2.848 -0.609 -1.460 -2.32 -0.30", "Si17 0.199 2.377 2.952 +3.08 -0.70", "Si18 0.196 2.377 -2.954 +3.08 -0.71", "N19 0.424 4.015 -0.002 -2.31 -0.63", "N20 -3.332 1.765 1.445 -2.29 -0.61", "N21 -3.332 1.765 -1.445 -2.29 -0.61"]}, "references": {"Ir_i(-3)": "One Ir lies between the sites, with 4 Si at 2.33 to 2.44 Å and 7 N at 2.63 to 2.96 Å. Of the host's other atoms, these have drawn together: Si–N from 3.11 to 1.95 Å."}, "primitive_cell_Å": ["0.0000 0.0000 -2.9061", "3.8027 -6.5865 0.0000", "-7.6055 0.0000 0.0000"], "supercell_matrix": [[0, 2, 1], [0, 1, -1], [-4, -1, 0]], "nearest_image_Å": 13.2}, "run_times": ["r²SCAN relaxation in VASP, with core levels and a triplet's single point, 2 runs (169 atoms): 1,211 to 1,375 s each on 16 vCPUs (AMD EPYC).", "r²SCAN relaxation of the perfect cell in VASP, with core levels and Bader charges (168 atoms): 447 s on 16 vCPUs (AMD EPYC).", "r²SCAN single point in VASP, and its Bader charges in critic2, 3 runs (168 to 169 atoms): 255 to 304 s each on 16 vCPUs (AMD EPYC, Intel Xeon).", "r²SCAN single points without a core hole and with each, in VASP, from a semilocal warm-up, 4 runs (168 to 169 atoms): 382 to 1,056 s each on 16 vCPUs (AMD EPYC, Intel Xeon).", "HSE06 single point without a core hole, in VASP, from a semilocal warm-up, 3 runs (168 to 169 atoms): 684 to 1,039 s each on 16 vCPUs (AMD EPYC, Intel Xeon).", "HSE06 single point with a core hole, in VASP, from a semilocal warm-up, 7 runs (168 to 169 atoms): 748 to 873 s each on 16 vCPUs (AMD EPYC, Intel Xeon).", "PBEsol single points without a core hole and with each, in VASP, from a semilocal warm-up, 4 runs (168 to 169 atoms): 148 to 561 s each on 16 vCPUs (AMD EPYC, Intel Xeon).", "PBEsol single point without a core hole, in VASP, from a semilocal warm-up (168 atoms): 168 s on 16 vCPUs (AMD EPYC)."]}